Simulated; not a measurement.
{"formula": "LiTiO2", "space_group": "Fddd", "property": "magnetic ordering temperature, exchange couplings and magnons", "method": {"name": "r²SCAN linear response, with a classical Monte Carlo", "program": "The DFT code and UppASD 6.0.2", "known_error": "On insulators it came within a fifth of the measured ordering temperature for 10 of 16 in our first test, but within a quarter for only 3 of 11 in a second, where it gave 0.5 to 5 times the measured one."}, "notes": ["These values belong to the calculated collinear order, which may well not be the real one, and another order would have others.", "The spins are turned slightly, with all the electrons free to relax, and the energy is mapped on E = −Σ J e·e over pairs of unit vectors, so a positive J favours parallel spins.", "The response is on a k-mesh of 600 points, with 172 empty bands and a smearing of 0.1 eV.", "The response leaves out the U with which the crystal was relaxed.", "The Curie–Weiss temperature is much rougher than an ordering temperature, and can have the wrong sign where couplings compete.", "The remaining notes are on the crystal's structure and ground state.", "r²SCAN+U can choose the wrong magnetic order, or give one to a crystal that really has none.", "A U can give moments to a compound with one d electron that really has none, as it does the metal SrVO₃, and VO₂, whose ions really pair.", "With a U, an order of the d orbitals can distort a crystal far more than it really does."], "caution": "Some of these results are doubtful; see the notes after them.", "structure": {"origin_choice": 2, "cell": {"a": 5.734, "b": 5.816, "c": 8.749}, "sites": [["Li", "8a", 0.125, 0.125, 0.125], ["Ti", "8b", 0.125, 0.125, 0.625], ["O", "16g", 0.125, 0.125, 0.3836]], "relaxed_in": "r²SCAN+U (U = 1.4 eV on Ti)", "starting_structure": "a calculated one from the Materials Project"}, "values": {"neel_temperature_K": null}, "ground_state": {"method": "r²SCAN+U", "program": "dft", "energy_above_hull_meV_per_atom": 7, "magnetic_order": "antiferromagnetic"}, "notes_on_the_results": {"notes": ["Since this calculation closes the gap, none of the figures below is given as a value.", "In this calculation it is a metal, although the ground state has a gap, so what follows are a metal's couplings and may be far from the insulator's. Its spins are Ti 0.53 μB, with what they induce around them.", "The chief couplings in meV, each with the first atom's number of such neighbours and how their spins lie: Ti–Ti +4.04 (2 at 2.99 Å, parallel), +0.02 (2 at 2.99 Å, opposed), −2.61 (4 at 4.08 Å, opposed), +1.55 (2 at 5.23 Å, parallel), +0.32 (2 at 5.23 Å, parallel), −6.12 (2 at 6.50 Å, opposed), −4.22 (2 at 6.50 Å, parallel), +1.12 (2 at 6.87 Å, opposed), +0.64 (2 at 6.87 Å, parallel), +0.41 (4 at 7.78 Å, opposed), +0.30 (4 at 7.78 Å, opposed). They are chosen by strength, number and nearness, and the strongest left out is Ti–Ti +1.59 (4 at 10.45 Å, half opposed), −0.04 (4 at 10.45 Å, parallel).", "All of one atom's couplings add up to: Ti +23.7 meV. In such a sum each counts as positive where it favours this order. The model fades them out between 7 and 14 Å, and each sum is of the faded ones, though the chief couplings are given whole. Pairs that the crystal's symmetry relates have different couplings in this order, which no Heisenberg model on a rigid lattice would give. The couplings are therefore averaged, and then add up to: Ti +14.3 meV. In the model, parallel spins lie 11 meV per spin above this order, with the structure held.", "Cooled in UppASD, the model ends in a spiral or canted state, 9.3 meV per spin below this order. That gain is 56.5% of the cooled state's energy. In that state the Ti–Ti pairs at 2.99 Å that are opposed in this order have a mean cosine of +0.43, and the Ti–Ti pairs at 6.50 Å that are parallel in this order have a mean cosine of −0.97. That is for the averaged couplings. With those that were calculated, a small turn lowers this order's energy markedly, so a canted state or another order may lie lower.", "In a classical Monte Carlo (UppASD) the cooled state orders at 98 K, against 127 K in mean field. That state isn't the collinear order that was calculated. Couplings from small turns may not hold so far from the calculated order, so they suggest only that turning some spins would lower it. Moments this small change their size as they turn, which the model leaves out, so the temperatures may be wrong by a factor of two or more. The Curie–Weiss temperature is −31 K.", "The remaining notes are on the crystal's structure and ground state.", "The crystal's relaxation began in space group I4_1/amd with 8 atoms in the primitive cell, and didn't keep that symmetry.", "The crystal lies 7 meV per atom above another structure of this formula, one from the Materials Project in space group C2/c."]}, "run_times": {"this_property": ["r²SCAN single point (16 atoms, 90 k-points, spin-polarised, light settings): 30 s on 4 vCPUs (AMD EPYC).", "r²SCAN single point with exchange couplings (16 atoms, 600 k-points, spin-polarised): 52 min on 16 vCPUs (AMD EPYC).", "UppASD, classical Heisenberg Monte Carlo temperature scan with the model's ground state (4 spins and 620 couplings per cell, supercells of some thousands of spins): 49 s on 16 vCPUs (Intel Xeon).", "Together these used 14 vCPU-hours."]}}